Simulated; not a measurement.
{"formula": "CoNiZn2", "space_group": "P4/mmm", "property": "electric field gradients and quadrupole couplings", "method": {"name": "r²SCAN", "program": "our DFT code", "known_error": "In our tests on 74 crystals, none a known magnet or with a U, 83 quadrupole couplings lay typically 10% from the measured ones, but small ones can be far off, and in four salts with nearly degenerate d orbitals Fe's Mössbauer splittings were mostly 1.6 to 3 times too large."}, "notes": ["The gradients are for atoms at rest. Vzz is the tensor's principal value of largest size. A coupling is the size of eQVzz/h, for the isotope's tabulated quadrupole moment Q (Stone, IAEA, INDC(NDS)-0833, 2021).", "The gradient at Ni is less sure than the known error says. In our repeats of gradients over 0.3 × 10²¹ V/m² that passed our other checks, our DFT code's and VASP's sizes differed by over a quarter at 17 of 48 sites of Ni and 12 of 44 of Ir, against 4% of all others.", "The remaining notes are on the crystal's structure and ground state.", "r²SCAN puts the magnetic metals Cr, Fe and Co too low in energy beside many of their compounds, so one that has been made can seem unstable, most of all where that element is among its competing phases.", "r²SCAN can give a metal moments that are too large, or that the real one lacks, and can choose the wrong order."], "caution": "Some of these results are doubtful; see the notes after them.", "structure": {"cell": {"a": 4.016, "c": 2.909}, "sites": [["Co", "1a", 0, 0, 0], ["Ni", "1c", 0.5, 0.5, 0], ["Zn", "2e", 0, 0.5, 0.5]], "relaxed_in": "r²SCAN", "starting_structure": "a calculated one from the Alexandria database"}, "values": {"sites": {"Co": {"Vzz_1e21_V_per_m2": -2.27, "asymmetry": 0.02, "Vzz_axis": "along c", "isotope": "59Co", "quadrupole_coupling_size_MHz": 23.1, "highest_NQR_line_MHz": 4.94}, "Ni": {"Vzz_1e21_V_per_m2": -1.39, "asymmetry": 0.41, "isotope": "61Ni", "quadrupole_coupling_size_MHz": 5.43, "highest_NQR_line_MHz": 2.79}, "Zn": {"Vzz_1e21_V_per_m2": -0.86, "asymmetry": 0.6, "isotope": "67Zn", "quadrupole_coupling_size_MHz": 2.52, "highest_NQR_line_MHz": 0.714}}}, "ground_state": {"method": "r²SCAN", "program": "our DFT code", "energy_above_hull_meV_per_atom": 79, "magnetic_order": "antiferromagnetic"}, "notes_on_the_results": {"notes": ["By Löwdin's projections, Co's d orbitals hold 8.05 electrons, and dxy + dx²−y² − (dxz + dyz)/2 − dz² is −0.08, with z along the axis of Vzz. These counts move charge from anions to cations, so they compare only between sites with like neighbours, and to about 0.03 electron. A positive imbalance makes Vzz more positive, but uneven p orbitals, which aren't counted, often outweigh it.", "At Ni and Zn, a coarser mesh of k-points may change the gradient by up to a quarter, or by 0.04 × 10²¹ V/m² where it is small.", "The gradients are those of the magnetic state, whose order, uneven filling of the orbitals or slight distortion can give a site a gradient or an asymmetry that the structure's symmetry forbids. Where it makes a site's atoms differ, the largest is given. Vzz runs from −0.86 to +0.62 at Zn. An NQR line leaves out the hyperfine field of that order, which would split it.", "The remaining notes are on the crystal's structure and ground state.", "Another structure of this formula, one built by analogy with a form of NiRhZn₂, in space group Fm-3m, lies 8 meV per atom below the crystal.", "A non-collinear magnetic order, of which none was calculated, is likely to be lower."]}, "run_times": {"this_property": ["Our DFT code, r²SCAN single point with electric field gradients, 2 runs (8 atoms, spin-polarised): 39 s (1,936 k-points) and 53 s (3,920 k-points) on 16 vCPUs (AMD EPYC).", "Our DFT code, r²SCAN single point (8 atoms, 864 k-points, spin-polarised): 29 s on 16 vCPUs (AMD EPYC).", "Together these used 32 vCPU-minutes."]}}